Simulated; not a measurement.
{"formula": "Sc2HfCu4Ge4", "space_group": "Immm", "property": "electric field gradients and quadrupole couplings", "method": {"name": "r²SCAN", "program": "dft", "known_error": "In our tests on 74 crystals, 83 quadrupole couplings of various elements lay typically 10% from the measured ones, and within 25% four times in five, though small ones can be far off."}, "notes": ["The gradients are for atoms at rest. Vzz is the tensor's principal value of largest size. A coupling is the size of eQVzz/h, for the isotope's tabulated quadrupole moment Q (Stone, IAEA, INDC(NDS)-0833, 2021). A site's number counts its element's sites in the structure's order.", "Spin–orbit coupling is left out, which can move the gradients at and beside Hf. In our tests it moved some heavy elements' by next to nothing, and Bi's in Bi₂Se₃ by over half."], "caution": "Some of these results are doubtful; see the notes after them.", "values": {"sites": {"Sc": {"Vzz_1e21_V_per_m2": 1.23, "asymmetry": 0.1, "isotope": "45Sc", "quadrupole_coupling_size_MHz": 6.56, "highest_NQR_line_MHz": 1.41}, "Hf": {"Vzz_1e21_V_per_m2": 6.53, "asymmetry": 0.39, "isotope": "177Hf", "quadrupole_coupling_size_MHz": 532, "highest_NQR_line_MHz": 112}, "Cu": {"Vzz_1e21_V_per_m2": -1.76, "asymmetry": 0.11, "Vzz_axis": "towards a neighbouring Cu", "isotope": "63Cu", "quadrupole_coupling_size_MHz": 9.37, "highest_NQR_line_MHz": 4.7}, "Ge1": {"Vzz_1e21_V_per_m2": 7.68, "asymmetry": 0.18, "isotope": "73Ge", "quadrupole_coupling_size_MHz": 36.4, "highest_NQR_line_MHz": 6.05}, "Ge2": {"Vzz_1e21_V_per_m2": 6.77, "asymmetry": 0.4, "isotope": "73Ge", "quadrupole_coupling_size_MHz": 32.1, "highest_NQR_line_MHz": 5.28}}}, "structure": {"cell": {"a": 4.004, "b": 6.491, "c": 13.182}, "sites": [["Sc", "4i", 0, 0, 0.3739], ["Hf", "2b", 0, 0.5, 0.5], ["Cu", "8l", 0, 0.1929, 0.1724], ["Ge", "4g", 0, 0.3023, 0], ["Ge", "4j", 0.5, 0, 0.2166]], "relaxed_in": "r²SCAN", "starting_structure": "a calculated one from the Open Quantum Materials Database"}, "ground_state": {"method": "r²SCAN", "program": "dft", "energy_above_hull_meV_per_atom": 8, "magnetic_order": "none"}, "notes_on_the_results": {"notes": ["Among the atoms of Cu, Vzz lies along 2 different directions.", "By Löwdin's projections, Cu's d orbitals hold 9.71 electrons, and dxy + dx²−y² − (dxz + dyz)/2 − dz² is +0.01, with z along the axis of Vzz. These counts move charge from anions to cations, so they compare only between sites with like neighbours, and to about 0.03 electron. A positive imbalance makes Vzz more positive, but uneven p orbitals, which aren't counted, often outweigh it.", "At Sc, Hf, Ge1 and Ge2, a coarser mesh of k-points may change the gradient by up to a quarter, or by 0.04 × 10²¹ V/m² where it is small."]}, "run_times": {"this_property": ["r²SCAN single point with electric field gradients (11 atoms, 1,080 k-points): 22 s on 16 vCPUs (AMD EPYC).", "r²SCAN single point with electric field gradients (11 atoms, 480 k-points): 43 s on 4 vCPUs (AMD EPYC).", "r²SCAN single point (11 atoms, 480 k-points): 55 s on 4 vCPUs (AMD EPYC).", "Together these used 12 vCPU-minutes."]}}